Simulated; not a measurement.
{"material": "amorphous SiO₂/largely crystalline HfO₂ with an oxide layer of 50% Be and 50% Y", "family": "dipole layers between amorphous silica and largely crystalline hafnia", "design": {"dopant": "Be", "codopant": "Y", "share": 50}, "added_cations_1e14_per_cm2": {"Be": 3.63, "Y": 3.63}, "method": "Learned potentials made this structure. NEP89 quenched the two films, and PET-MAD relaxed them, and then, with every mass set to 25 u, melted the middle of the stack at 5000 K, held it at 3200 K for 4.5 ps, cooled it to 1400 K in 9 ps and then to 100 K, and relaxed it. r²SCAN at 500 eV (PAW, Γ point, dipole correction) then relaxed it for up to 12 steps, towards 0.12 eV/Å. Atoms tagged 0 stayed where the potentials put them, and those tagged 2 moved as one body. The undoped stacks' and crystalline oxides' values were calculated beforehand in the DFT code, with the same PAW files. A threshold shift is the vacuum step of a blank, which is the same stack with a layer of HfO₂, less this stack's.", "check_against_measurements": "This method missed its check: for six elements, differences between mean shifts were 0.32 V off, where 0.25 was allowed and predicting no change gives 0.44. That supports a large change's direction, and not its size. The other quantities are unchecked. No measured shift was compared for Be. Measured with Y alone, in other stacks: −0.14 V for 0.1 nm of its oxide, and −0.22 V for 0.7 nm (Zheng et al., IEEE Transactions on Electron Devices, 2022).", "limits": "There is no silicon channel, gate metal or fixed charge, and the layer was put at the interface by hand. The potentials have no explicit long-range electrostatics. PET-MAD's energies favour large dipoles more than r²SCAN's do, so it probably exaggerates differences between layers. The slab's free faces can set its gap. The melt's height is fixed by an assumed volume for each oxide, which the added thickness mostly repeats.", "note": "This is one small glass. Its step scatters from glass to glass by 0.6 to 1.2 V, depending on the layer, so only the mean of many is a prediction. A state's shares are as the DFT code divides it among the atoms, and another division would give other shares.", "zero_of_the_shifts": "The blank only adds HfO₂ to HfO₂, which should shift nothing, yet its vacuum step lies 0.26 ± 0.05 V from that of the stack with no layer, for an unknown cause. So the zero of these shifts is unsure by about that much, and those from the blank were mostly more negative than the measured ones. This layer's mean shift is negative from the blank and positive from the stack with no layer, so the calculation doesn't show which way it moves a threshold.", "threshold_shift_of_all_cells_V": {"mean": -0.148, "standard_error": 0.07, "cells": 128, "mean_from_the_stack_with_no_layer": 0.117}, "r2SCAN": {"vacuum_step_hafnia_less_silica_eV": -2.34, "slab_gap_eV": 3.521, "highest_filled_state_shares": {"O": 0.95, "Si": 0.04, "Hf": 0.0, "Be": 0.02, "Y": 0.0}, "lowest_empty_state_shares": {"O": 0.4, "Si": 0.0, "Hf": 0.6, "Be": 0.0, "Y": 0.0}, "threshold_shift_V": 0.416, "largest_force_left_eV_per_angstrom": 0.107, "dopants": {"Be": {"effective_coordination_number": 3.3, "oxygen_bond_angstrom": 1.587, "share_of_its_oxygens_on_Si": 0.69, "share_of_its_oxygens_on_Hf": 0.31}, "Y": {"effective_coordination_number": 5.38, "oxygen_bond_angstrom": 2.275, "share_of_its_oxygens_on_Si": 0.55, "share_of_its_oxygens_on_Hf": 0.6}}, "Si_O_Si_bridges": 40, "oxygens_on_one_Si": 16, "O_O_bonds": 0}, "structure_from_the_learned_potentials": {"cell_angstrom": [10.5, 10.5, 28.0], "elements": "O O O O O Si O Si O O O O Si O Si O Si O Si O O O O Si O Si Si Si O Si O O O Si O Si Si O Si Si O O Si O O Si O Si O O O O O O O Si Si O O O O Si O O O O O O Si O O Si O O O O Hf O Hf Hf Hf Hf O O O O O O O Hf O O O O O O Hf O Hf Hf O O O O O O Hf O O O O Hf O Hf O O O Hf O Hf O O O O Hf O O O O O Hf Hf Hf O O Hf Hf O O Hf O Hf Hf Hf Be O Y O O Be O Y Y Be O O O Y O O O Be", "tags": "111010001010100110011111111010010001111111010010001100111010000001000010112111222221212221211121221211112122112121212222221122122212111112112112111111111111111111", "positions_angstrom": [[1.282, 1.01, 14.558], [2.738, 7.573, 9.664], [5.027, 7.215, 10.973], [7.817, 4.798, 7.903], [9.504, 6.976, 11.91], [1.522, 1.25, 6.152], [5.402, 3.393, 7.646], [4.64, 0.647, 6.283], [5.456, 8.973, 12.795], [2.52, 8.545, 5.332], [4.044, 4.966, 9.603], [1.077, 5.396, 6.633], [4.49, 0.339, 9.383], [9.558, 6.74, 7.864], [8.636, 4.002, 6.747], [9.501, 1.202, 9.573], [10.457, 0.745, 13.753], [3.071, 0.876, 6.038], [10.462, 2.067, 8.506], [10.463, 0.708, 12.113], [9.192, 7.93, 15.775], [7.671, 6.525, 9.932], [2.195, 3.657, 14.54], [10.485, 5.98, 12.71], [9.466, 3.076, 11.427], [10.372, 9.095, 15.627], [5.756, 8.642, 11.215], [1.106, 8.886, 6.05], [4.363, 2.716, 13.096], [4.436, 5.568, 5.651], [0.708, 10.421, 5.589], [0.783, 3.032, 9.578], [4.964, 9.688, 5.65], [10.241, 6.297, 6.445], [1.336, 2.779, 5.547], [7.71, 1.529, 13.607], [3.65, 1.598, 11.969], [7.925, 1.132, 11.997], [2.964, 3.69, 13.04], [9.332, 1.473, 11.208], [1.032, 6.708, 13.688], [9.687, 5.048, 9.731], [2.011, 4.146, 6.179], [9.237, 1.77, 14.23], [1.316, 8.785, 7.676], [4.153, 4.334, 8.131], [0.733, 4.938, 11.72], [5.995, 3.208, 6.122], [0.04, 7.7, 5.667], [4.352, 5.691, 7.272], [9.759, 5.089, 13.927], [6.935, 2.91, 13.899], [7.597, 3.036, 6.016], [9.241, 5.176, 5.777], [2.997, 10.224, 9.234], [0.012, 4.005, 10.6], [7.933, 6.939, 11.474], [9.753, 3.099, 7.488], [6.99, 0.316, 14.368], [5.626, 4.54, 5.257], [3.855, 8.33, 7.571], [4.02, 8.399, 5.941], [4.667, 7.1, 5.205], [5.421, 1.825, 5.518], [1.115, 1.322, 7.697], [5.499, 9.756, 10.088], [2.792, 3.655, 7.532], [5.012, 0.698, 7.868], [2.661, 8.774, 8.593], [3.067, 4.83, 5.137], [9.763, 9.785, 14.235], [8.626, 5.834, 8.833], [5.898, 5.506, 19.147], [5.66, 2.934, 18.597], [2.257, 1.988, 22.862], [0.579, 7.591, 17.666], [3.837, 9.785, 18.73], [7.511, 0.262, 17.15], [7.506, 8.385, 22.435], [2.255, 5.799, 21.339], [0.506, 8.386, 22.437], [0.506, 3.135, 22.437], [7.507, 6.912, 21.047], [9.312, 3.013, 18.894], [0.505, 9.637, 20.852], [2.333, 6.461, 15.723], [0.507, 1.664, 21.047], [5.757, 7.24, 22.861], [0.507, 4.387, 20.854], [5.793, 6.705, 17.017], [9.254, 9.679, 22.808], [7.594, 5.479, 16.957], [2.219, 5.51, 19.142], [0.137, 5.154, 16.968], [9.255, 1.988, 22.86], [4.348, 8.081, 17.607], [4.007, 8.385, 22.438], [7.505, 1.662, 21.046], [5.847, 1.539, 17.122], [5.755, 5.799, 21.339], [2.353, 8.398, 19.074], [2.12, 0.341, 19.179], [4.837, 2.433, 15.701], [1.4, 8.785, 15.427], [2.256, 7.238, 22.863], [3.266, 5.178, 12.676], [5.755, 0.55, 21.336], [9.256, 7.238, 22.862], [5.764, 0.069, 19.156], [9.258, 8.366, 19.1], [4.004, 4.385, 20.856], [2.56, 6.929, 17.685], [7.506, 9.636, 20.851], [1.002, 5.164, 15.147], [4.004, 9.635, 20.854], [4.129, 5.503, 17.276], [2.254, 9.68, 22.811], [2.255, 0.55, 21.337], [0.506, 6.913, 21.048], [9.256, 0.55, 21.336], [5.756, 1.989, 22.861], [5.755, 4.431, 22.813], [2.531, 3.16, 18.133], [9.147, 5.533, 19.173], [7.506, 3.134, 22.437], [4.006, 1.663, 21.048], [0.436, 2.492, 16.977], [4.006, 6.911, 21.051], [7.504, 4.386, 20.854], [2.253, 4.43, 22.814], [7.54, 4.175, 18.632], [9.256, 5.799, 21.338], [7.612, 9.591, 18.783], [9.287, 0.39, 19.168], [5.439, 4.786, 14.583], [0.549, 9.361, 18.786], [4.094, 4.227, 18.776], [9.255, 4.428, 22.81], [7.18, 7.879, 17.882], [9.229, 1.557, 17.426], [5.756, 9.68, 22.81], [0.622, 3.941, 18.534], [9.16, 6.909, 17.674], [4.006, 3.134, 22.438], [3.946, 9.35, 13.188], [6.253, 7.304, 15.184], [4.804, 6.51, 13.285], [7.642, 2.8, 16.99], [3.384, 8.106, 13.827], [5.364, 3.196, 14.383], [4.032, 0.513, 17.166], [7.539, 4.912, 14.621], [7.459, 8.8, 14.066], [3.856, 6.51, 9.969], [7.192, 6.238, 12.742], [4.345, 1.552, 10.485], [2.323, 2.599, 11.988], [2.513, 1.85, 16.11], [3.496, 0.186, 12.64], [7.42, 8.495, 11.49], [10.303, 10.162, 16.917], [2.107, 7.716, 14.56]]}, "structure_after_r2SCAN": {"cell_angstrom": [10.5, 10.5, 28.0], "elements": "O O O O O Si O Si O O O O Si O Si O Si O Si O O O O Si O Si Si Si O Si O O O Si O Si Si O Si Si O O Si O O Si O Si O O O O O O O Si Si O O O O Si O O O O O O Si O O Si O O O O Hf O Hf Hf Hf Hf O O O O O O O Hf O O O O O O Hf O Hf Hf O O O O O O Hf O O O O Hf O Hf O O O Hf O Hf O O O O Hf O O O O O Hf Hf Hf O O Hf Hf O O Hf O Hf Hf Hf Be O Y O O Be O Y Y Be O O O Y O O O Be", "tags": "111010001010100110011111111010010001111111010010001100111010000001000010112111222221212221211121221211112122112121212222221122122212111112112112111111111111111111", "positions_angstrom": [[1.216, 0.903, 14.241], [2.74, 7.575, 9.665], [5.073, 7.288, 10.914], [7.817, 4.798, 7.903], [9.584, 7.064, 11.64], [1.522, 1.25, 6.152], [5.402, 3.393, 7.646], [4.64, 0.647, 6.283], [5.56, 9.089, 12.702], [2.52, 8.545, 5.332], [4.058, 4.984, 9.605], [1.077, 5.396, 6.633], [4.497, 0.346, 9.347], [9.558, 6.74, 7.864], [8.636, 4.002, 6.747], [9.4, 1.253, 9.486], [10.357, 0.634, 13.534], [3.071, 0.876, 6.038], [10.462, 2.067, 8.506], [10.324, 0.597, 11.912], [9.226, 7.675, 15.386], [7.649, 6.616, 9.824], [2.249, 3.529, 14.332], [10.593, 6.098, 12.414], [9.53, 3.048, 11.455], [10.38, 8.864, 15.272], [5.838, 8.705, 11.132], [1.106, 8.886, 6.05], [4.494, 2.906, 12.886], [4.436, 5.568, 5.651], [0.708, 10.421, 5.589], [0.798, 3.007, 9.56], [4.964, 9.688, 5.65], [10.241, 6.297, 6.445], [1.336, 2.779, 5.547], [7.606, 1.634, 13.465], [3.78, 1.705, 11.856], [7.799, 1.199, 11.881], [3.029, 3.737, 12.871], [9.232, 1.483, 11.101], [1.106, 6.845, 13.377], [9.58, 4.976, 9.768], [2.011, 4.146, 6.179], [9.147, 1.645, 14.094], [1.316, 8.785, 7.676], [4.153, 4.334, 8.131], [0.86, 4.987, 11.51], [5.995, 3.208, 6.122], [0.04, 7.7, 5.667], [4.352, 5.691, 7.272], [9.897, 5.147, 13.604], [6.961, 3.084, 13.683], [7.597, 3.036, 6.016], [9.241, 5.176, 5.777], [3.006, 10.22, 9.255], [0.026, 3.98, 10.56], [7.994, 7.063, 11.333], [9.753, 3.099, 7.488], [6.698, 0.601, 14.323], [5.626, 4.54, 5.257], [3.855, 8.33, 7.571], [4.02, 8.399, 5.941], [4.667, 7.1, 5.205], [5.421, 1.825, 5.518], [1.115, 1.322, 7.697], [5.542, 9.794, 10.01], [2.792, 3.655, 7.532], [5.012, 0.698, 7.868], [2.661, 8.774, 8.593], [3.067, 4.83, 5.137], [9.658, 9.675, 14.001], [8.626, 5.834, 8.833], [5.945, 5.115, 18.659], [5.74, 2.529, 18.123], [2.301, 1.615, 22.389], [0.637, 7.302, 17.205], [3.919, 9.442, 18.226], [7.574, -0.242, 16.577], [7.551, 8.013, 21.962], [2.299, 5.426, 20.867], [0.55, 8.014, 21.965], [0.551, 2.762, 21.964], [7.551, 6.54, 20.574], [9.324, 2.67, 18.493], [0.55, 9.264, 20.38], [2.54, 6.438, 15.316], [0.551, 1.291, 20.574], [5.802, 6.868, 22.388], [0.551, 4.014, 20.382], [5.786, 6.25, 16.553], [9.298, 9.307, 22.335], [7.721, 5.142, 16.52], [2.218, 5.141, 18.739], [0.35, 4.877, 16.516], [9.3, 1.615, 22.388], [4.422, 7.687, 17.247], [4.051, 8.012, 21.965], [7.55, 1.29, 20.574], [5.928, 1.202, 16.474], [5.8, 5.426, 20.866], [2.412, 8.071, 18.666], [2.187, -0.001, 18.676], [4.806, 2.437, 15.44], [1.429, 8.738, 15.091], [2.3, 6.866, 22.39], [3.243, 5.274, 12.696], [5.799, 0.177, 20.864], [9.3, 6.866, 22.39], [5.818, -0.316, 18.69], [9.318, 8.03, 18.672], [4.048, 4.012, 20.383], [2.609, 6.587, 17.339], [7.55, 9.263, 20.378], [1.186, 5.161, 14.741], [4.048, 9.262, 20.381], [4.079, 5.123, 16.902], [2.298, 9.308, 22.338], [2.3, 0.177, 20.865], [0.551, 6.541, 20.575], [9.3, 0.178, 20.863], [5.8, 1.617, 22.389], [5.8, 4.058, 22.34], [2.554, 2.774, 17.791], [9.255, 5.16, 18.711], [7.55, 2.762, 21.965], [4.051, 1.29, 20.575], [0.468, 2.148, 16.651], [4.05, 6.539, 20.578], [7.548, 4.013, 20.381], [2.297, 4.057, 22.341], [7.578, 3.786, 18.177], [9.301, 5.427, 20.865], [7.628, 9.189, 18.304], [9.262, 0.044, 18.735], [5.574, 4.946, 14.652], [0.615, 9.033, 18.34], [4.17, 3.78, 18.324], [9.3, 4.056, 22.338], [7.229, 7.434, 17.498], [9.27, 1.22, 17.021], [5.801, 9.308, 22.337], [0.649, 3.619, 18.126], [9.212, 6.584, 17.283], [4.05, 2.762, 21.966], [4.054, 9.47, 13.052], [6.22, 7.383, 14.954], [4.862, 6.621, 13.157], [7.687, 2.41, 16.573], [3.447, 8.205, 13.55], [5.407, 3.36, 14.287], [4.144, 0.158, 16.612], [7.763, 4.992, 14.25], [7.366, 8.988, 14.191], [3.868, 6.533, 9.929], [7.254, 6.302, 12.555], [4.441, 1.605, 10.384], [2.424, 2.654, 11.81], [2.537, 1.601, 15.771], [3.646, 0.36, 12.655], [7.49, 8.604, 11.365], [10.3, 9.88, 16.572], [2.188, 7.728, 14.239]]}, "run_times": ["melt and quench of 2 cells with the learned potential PET-MAD, 64 runs (162 atoms): 2,547 to 5,842 s each on 4 vCPUs (AMD EPYC, Intel Xeon).", "r²SCAN relaxation, 128 runs (162 atoms): 96 to 943 s each on 16 vCPUs (AMD EPYC, Intel Xeon).", "HSE06 single point, 4 runs (162 atoms): 410 to 901 s each on 16 vCPUs (AMD EPYC, Intel Xeon)."]}